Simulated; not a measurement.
{"formula": "Mg2ZnGa", "space_group": "Amm2", "property": "relaxed structure and formation energy", "method": {"name": "r²SCAN", "program": "dft", "known_error": "On alloys and other crystals with few anions or none in our tests, it missed measured formation enthalpies by 0.05 eV per atom and volumes by 1.5% on average. Its competing phases and elements may have used any of our builds. Put on one zero, their energies agreed within 0.13 meV per atom in nine of ten, but about one magnetic run in fifty ended in another state."}, "notes": ["A learned potential took the relaxation's first steps, and DFT finished it. No distortion of lower symmetry was looked for, except any that an order of spins or orbitals brings, so the crystal may be unstable against one.", "The hull is built from a list of measured and predicted phases of these elements, in the same method. Most of those were relaxed by a learned potential and then loosely by DFT, which in a few left the potential's cell as it was.", "The states at the Fermi level are averaged over about 0.1 eV.", "A label such as Mg1 counts that element's sites, in the structure's order.", "The formation energy is relative to hcp Mg, hcp Zn and α-Ga."], "values": {"formation_energy_eV_per_atom": -0.133, "energy_above_hull_meV_per_atom": 30, "cohesive_energy_eV_per_atom": 2.07, "band_gap_eV": 0.0, "states_at_fermi_level_per_eV_per_atom": 0.27, "unenhanced_sommerfeld_coefficient_mJ_per_K2_per_mol_of_atoms": 0.63, "density_g_per_cm3": 4.14, "volume_Å3_per_atom": 18.41, "magnetic_order": "none", "dimensions_of_bonding": 3, "is_polar": true, "nearest_neighbours_Å": {"Zn–Ga": 2.57, "Mg–Zn": 2.76, "Mg–Ga": 2.79}, "neighbours": {"Mg1": "3 Zn (1 at 2.76 and 2 at 2.91 Å), 4 Ga at 2.87 Å and 6 Mg (4 at 3.29 and 2 at 3.37 Å)", "Mg2": "3 Ga (1 at 2.79 and 2 at 2.89 Å), 4 Zn at 2.86 Å and 6 Mg (4 at 3.29 and 2 at 3.37 Å)", "Zn": "2 Ga at 2.57 Å and 7 Mg (1 at 2.76, 4 at 2.86 and 2 at 2.91 Å)", "Ga": "2 Zn at 2.57 Å and 7 Mg (1 at 2.79, 4 at 2.87 and 2 at 2.89 Å)"}, "shortest_distances_of_other_pairs_Å": {"Zn–Zn": 3.37, "Ga–Ga": 3.37}, "lowest_mixture_of_other_formulas": [{"formula": "Mg2Ga", "space_group": "P-62c", "share_of_atoms": 0.375, "formation_energy_eV_per_atom": -0.154, "structure_is_from": "the Materials Project"}, {"formula": "MgZn2", "space_group": "P6_3/mmc", "share_of_atoms": 0.375, "formation_energy_eV_per_atom": -0.165, "structure_is_from": "the Materials Project"}, {"formula": "MgGa", "space_group": "Cmcm", "share_of_atoms": 0.25, "formation_energy_eV_per_atom": -0.173, "structure_is_by_analogy": true}], "energy_above_that_mixture_meV_per_atom": 30}, "structure": {"cell": {"a": 4.256, "b": 3.373, "c": 10.263}, "sites": [["Mg", "2a", 0, 0, 0], ["Mg", "2b", 0.5, 0, 0.3185], ["Zn", "2a", 0, 0, 0.7308], ["Ga", "2b", 0.5, 0, 0.59]], "relaxed_in": "r²SCAN", "before_relaxation": {"source": "a calculated one from the Alexandria database", "space_group": "Amm2", "cell": {"a": 4.275, "b": 3.444, "c": 10.353}, "sites": [["Mg", "2a", 0, 0, 0], ["Mg", "2b", 0.5, 0, 0.3182], ["Zn", "2a", 0, 0, 0.7329], ["Ga", "2b", 0.5, 0, 0.5886]]}}, "notes_on_the_results": {"notes": ["Another structure of this formula, one from Alexandria in space group P2_1/m, lies 1 meV per atom below the crystal, which counts as a tie, and has nearly the same volume.", "No moments survive from a start with parallel spins."]}, "run_times": {"relaxation_and_ground_state": ["The learned potential PET-MAD, first guess at the structure, which DFT may not use (4 atoms): 11 s on 4 vCPUs (AMD EPYC).", "r²SCAN single point, 3 runs (4 atoms): from 8 s (432 k-points, light settings) to 13 s (432 k-points, spin-polarised, light settings) on 4 vCPUs (Intel Xeon), summing to 30 s.", "r²SCAN relaxation (4 atoms, 540 k-points, 7 steps): 16 s on 4 vCPUs (Intel Xeon).", "r²SCAN relaxation (4 atoms, 3,000 k-points, 5 steps): 17 s on 16 vCPUs (AMD EPYC).", "r²SCAN single point with band energies (4 atoms, 576 k-points, bands at 490 k-points): 20 s on 4 vCPUs (Intel Xeon).", "Together these used 9.7 vCPU-minutes."]}}